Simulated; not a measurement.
{"title": "Sn in place of Si, by its depth in Si(001)-2×1, strained by −3.0% in its plane", "sort": "surface segregation", "process": "epitaxy on Si from the vapour, or its doping, pretreatment or contamination", "equation": "Sn (deep) + Si (shallow) → Sn (shallow) + Si (deep)", "surface": "Si(001)-2×1, strained by −3.0% in its plane: rows of dimers, eight to a cell. It is clean.", "series": [{"series": "surface segregation, as the dopant changes (crystal: Si; face: (001)-2×1; cover: none; strain: strained by −3.0% in its plane)", "what_changes": "the dopant", "here": "Sn"}, {"series": "surface segregation, as the strain changes (dopant: Sn; crystal: Si; face: (001)-2×1; cover: none)", "what_changes": "the strain", "here": "strained by −3.0% in its plane"}, {"series": "surface segregation, as the crystal changes (dopant: Sn; face: (001)-2×1; cover: none; strain: strained by −3.0% in its plane)", "what_changes": "the crystal", "here": "Si"}, {"series": "surface segregation, as the cover changes (dopant: Sn; crystal: Si; face: (001)-2×1; strain: strained by −3.0% in its plane)", "what_changes": "the cover", "here": "none"}], "method": {"slab": "The slab has 14 atomic layers, and was built, before its strain, at the bulk's r²SCAN+rVV10 lattice constants. Its lowest two layers are held, as is the underside's ending of H. The top's reconstruction and cover were chosen, and weren't tested against others. The dopant was relaxed from the lattice's sites. No other form, such as an interstitial, was searched for. For this record DFT relaxed all but the 64 held atoms of the slab's 256 (SnSi₂₂₃H₃₂), in a periodic cell of 14.91 by 14.91 Å at 90° (2.22 nm²) that is 32.5 Å high.", "dft": "Plane-wave PAW DFT in our DFT code, with a cutoff of 510 eV (around which the plane waves fade out), the single k-point (0.25, 0.25), Gaussian smearing of 0.02 eV and a dipole correction. Structures were converged on r²SCAN+rVV10's own forces, to 0.03 eV/Å unless a doubt says otherwise, by our optimiser, in which a learned potential only chooses the next point. Each energy is then a single point with a search for lower electronic states, magnetic ones included. The values in HSE06-D3(BJ), rev-vdW-DF2 and RPBE are such single points on r²SCAN+rVV10's structures, and not those methods' own minima or saddles. RPBE has no dispersion term, so can put a state that dispersion binds, as it does a large adsorbed molecule, far too high.", "search": "Each slab was relaxed by DFT from the built lattice, with no search for rebuilt forms, so a lower form may exist."}, "known_errors": ["This sort of step missed our check against measurements. Against 6 measured segregation enthalpies on Si(001) and Ge(001), r²SCAN+rVV10 was off by 0.29 eV on average (53% of their mean size), and too low in 4. On the same structures the error was 0.30 eV (53%) in HSE06-D3(BJ), 0.26 eV (47%) in rev-vdW-DF2, 0.28 eV (51%) in RPBE. Of 9 differences over 0.3 eV between those cases, r²SCAN+rVV10 had the right sign in 8, and was off by 0.39 eV (72%) on average. The references are all one laboratory's, from growth that may not have reached equilibrium, and no compound was checked.", "On our structures, mostly of non-metals, VASP's single points repeated 133 of r²SCAN+rVV10's barriers to 0.008 eV on average (1% of their mean size), and 159 reaction energies to 0.012 eV (1%). A finer k-mesh moved such values by under 0.01 eV on average (under 1%), and by 0.17 eV at most.", "Segregation energies can depend more on the k-mesh than that average, where the dopant gives a carrier. A dopant can also give its carrier to the surface's own states, and its energy then needn't have levelled off by the deep reference's layer.", "Energies are electronic ones, extrapolated to no smearing, with no zero-point, thermal or entropy terms and no spin–orbit coupling. They hold for this slab and coverage, and the slab's size wasn't varied for this case."], "values": [{"quantity": "segregation energy to the top atomic layer", "definition": "The neutral slab's energy with the Sn atom there, less that with it in the ninth atomic layer, so it's negative where the shallower site is favoured. There is one Sn atom to 222 Å² of the face, so neither state is the dilute bulk's.", "eV": {"r²SCAN+rVV10": -1.16, "HSE06-D3(BJ)": -1.1, "rev-vdW-DF2": -1.25, "RPBE": -1.28}, "agreement": "The slab's 3 methods with dispersion agree on the sign, and span 0.15 eV, or 13% of r²SCAN+rVV10's value. RPBE, without dispersion, has the same sign as r²SCAN+rVV10."}, {"quantity": "segregation energy to the second atomic layer", "definition": "As for the value before, at this site.", "eV": {"r²SCAN+rVV10": -0.35, "HSE06-D3(BJ)": -0.27, "rev-vdW-DF2": -0.4, "RPBE": -0.4}, "agreement": "The slab's 3 methods with dispersion agree on the sign, and span 0.13 eV, or 37% of r²SCAN+rVV10's value. RPBE, without dispersion, has the same sign as r²SCAN+rVV10."}, {"quantity": "segregation energy to the third atomic layer (between the dimer rows)", "definition": "As for the value before, at this site.", "eV": {"r²SCAN+rVV10": -0.32, "HSE06-D3(BJ)": -0.27, "rev-vdW-DF2": -0.32, "RPBE": -0.34}, "agreement": "The slab's 3 methods with dispersion agree on the sign, and span 0.05 eV, or 16% of r²SCAN+rVV10's value. RPBE, without dispersion, has the same sign as r²SCAN+rVV10."}, {"quantity": "segregation energy to the third atomic layer (under a dimer row)", "definition": "As for the value before, at this site.", "eV": {"r²SCAN+rVV10": -0.24, "HSE06-D3(BJ)": -0.08, "rev-vdW-DF2": -0.26, "RPBE": -0.25}, "agreement": "The slab's 3 methods with dispersion agree on the sign, and span 0.18 eV, or 75% of r²SCAN+rVV10's value. RPBE, without dispersion, has the same sign as r²SCAN+rVV10."}, {"quantity": "segregation energy to the fourth atomic layer (between the dimer rows)", "definition": "As for the value before, at this site.", "eV": {"r²SCAN+rVV10": -0.25, "HSE06-D3(BJ)": -0.25, "rev-vdW-DF2": -0.24, "RPBE": -0.25}, "agreement": "The slab's 3 methods with dispersion agree on the sign, and span 0.01 eV, or 4% of r²SCAN+rVV10's value. RPBE, without dispersion, has the same sign as r²SCAN+rVV10."}, {"quantity": "segregation energy to the fourth atomic layer (under a dimer row)", "definition": "As for the value before, at this site.", "eV": {"r²SCAN+rVV10": 0.09, "HSE06-D3(BJ)": 0.13, "rev-vdW-DF2": 0.06, "RPBE": 0.05}, "agreement": "The slab's 3 methods with dispersion agree on the sign, and span 0.07 eV. RPBE, without dispersion, has the same sign as r²SCAN+rVV10."}, {"quantity": "segregation energy to the sixth atomic layer", "definition": "As for the value before, at this site.", "eV": {"r²SCAN+rVV10": -0.03, "HSE06-D3(BJ)": -0.02, "rev-vdW-DF2": -0.03, "RPBE": -0.03}, "agreement": "The slab's 3 methods with dispersion agree on the sign, and span 0.01 eV."}], "notes": ["HSE06-D3(BJ)'s values are less sure, since the program warned of the state “Sn in the top atomic layer”, the state “Sn in the second atomic layer”, the state “Sn in the third atomic layer (between the dimer rows)”, the state “Sn in the third atomic layer (under a dimer row)”, the state “Sn in the fourth atomic layer (between the dimer rows)”, the state “Sn in the fourth atomic layer (under a dimer row)”, the state “Sn in the sixth atomic layer” and the state “Sn in the ninth atomic layer” (dispersion reference change)."], "states": {"about": "All of these are r²SCAN+rVV10's, unless a key names another method. An atom's number is its place in the cell, and a bonded neighbour is any atom within about 1.3 times the sum of the covalent radii, which at a saddle can be a mere contact. Bader's charges are left out where their basins were doubtful, and on a slab with covalent bonds between like atoms, where their signs can mislead. Löwdin's are on another scale, and are too positive by the electrons that their orbitals miss, as their mean shows. A slab's gap and edges are those of the whole thin slab at its k-points, surface states and underside included, so they aren't the material's own. Those points omit Γ, so they can overstate even the slab's gap, and serve only to compare states. The dipole is the whole cell's, and is positive where its positive end is on top.", "each": [{"state": "Sn in the top atomic layer", "formula": "SnSi₂₂₃H₃₂", "forms_relaxed_by_dft": 2, "bonded_neighbours_Å": {"Sn11": "Si12 2.66, Si23 2.66, Si27 2.66"}, "loewdin_charges_e": {"Sn11": 0.04, "mean of all atoms": 0.04}, "gap_eV": {"r²SCAN+rVV10": 0.68, "HSE06-D3(BJ)": 1.09}, "band_edges_from_the_vacuum_eV": {"r²SCAN+rVV10": {"highest_filled": -5.21, "lowest_empty": -4.53}, "HSE06-D3(BJ)": {"highest_filled": -5.4, "lowest_empty": -4.3}}, "dipole_e_Å": -0.21, "positions_Å": "Sn11 7.89 7.46 25.64; Si12 10.31 7.46 24.53; Si23 7.53 5.68 23.70; Si27 7.53 9.24 23.69"}, {"state": "Sn in the second atomic layer", "formula": "SnSi₂₂₃H₃₂", "forms_relaxed_by_dft": 4, "bonded_neighbours_Å": {"Sn23": "Si11 2.50, Si38 2.56, Si7 2.57, Si39 2.68"}, "loewdin_charges_e": {"Sn23": 0.21, "mean of all atoms": 0.04}, "gap_eV": {"r²SCAN+rVV10": 0.7, "HSE06-D3(BJ)": 1.11}, "band_edges_from_the_vacuum_eV": {"r²SCAN+rVV10": {"highest_filled": -5.25, "lowest_empty": -4.55}, "HSE06-D3(BJ)": {"highest_filled": -5.44, "lowest_empty": -4.33}}, "dipole_e_Å": -0.26, "positions_Å": "Si7 8.12 3.35 25.47; Si11 8.55 7.47 24.56; Sn23 7.36 5.34 24.03; Si38 5.45 5.57 22.35; Si39 9.32 5.65 22.23"}, {"state": "Sn in the third atomic layer (between the dimer rows)", "formula": "SnSi₂₂₃H₃₂", "forms_relaxed_by_dft": 2, "bonded_neighbours_Å": {"Sn38": "Si23 2.53, Si22 2.53, Si58 2.54, Si54 2.54"}, "loewdin_charges_e": {"Sn38": 0.18, "mean of all atoms": 0.04}, "gap_eV": {"r²SCAN+rVV10": 0.69, "HSE06-D3(BJ)": 1.1}, "band_edges_from_the_vacuum_eV": {"r²SCAN+rVV10": {"highest_filled": -5.24, "lowest_empty": -4.55}, "HSE06-D3(BJ)": {"highest_filled": -5.43, "lowest_empty": -4.33}}, "dipole_e_Å": -0.25, "positions_Å": "Si22 3.50 5.77 23.93; Si23 7.69 5.41 23.93; Sn38 5.59 5.59 22.52; Si54 5.56 3.62 20.92; Si58 5.63 7.57 20.92"}, {"state": "Sn in the third atomic layer (under a dimer row)", "formula": "SnSi₂₂₃H₃₂", "forms_relaxed_by_dft": 2, "bonded_neighbours_Å": {"Sn39": "Si55 2.53, Si59 2.53, Si23 2.64, Si24 2.64, Si8 2.98, Si11 2.99"}, "loewdin_charges_e": {"Sn39": 0.23, "mean of all atoms": 0.04}, "gap_eV": {"r²SCAN+rVV10": 0.71, "HSE06-D3(BJ)": 1.11}, "band_edges_from_the_vacuum_eV": {"r²SCAN+rVV10": {"highest_filled": -5.28, "lowest_empty": -4.57}, "HSE06-D3(BJ)": {"highest_filled": -5.47, "lowest_empty": -4.35}}, "dipole_e_Å": -0.32, "positions_Å": "Si8 10.23 3.82 24.51; Si11 8.41 7.37 24.51; Si23 7.35 5.41 24.03; Si24 11.29 5.78 24.03; Sn39 9.32 5.59 22.28; Si55 9.26 3.62 20.70; Si59 9.38 7.57 20.70"}, {"state": "Sn in the fourth atomic layer (between the dimer rows)", "formula": "SnSi₂₂₃H₃₂", "forms_relaxed_by_dft": 2, "bonded_neighbours_Å": {"Sn58": "Si75 2.52, Si42 2.53, Si38 2.53, Si74 2.54"}, "loewdin_charges_e": {"Sn58": 0.18, "mean of all atoms": 0.04}, "gap_eV": {"r²SCAN+rVV10": 0.66, "HSE06-D3(BJ)": 1.07}, "band_edges_from_the_vacuum_eV": {"r²SCAN+rVV10": {"highest_filled": -5.24, "lowest_empty": -4.58}, "HSE06-D3(BJ)": {"highest_filled": -5.43, "lowest_empty": -4.36}}, "dipole_e_Å": -0.25, "positions_Å": "Si38 5.59 5.45 22.59; Si42 5.59 9.46 22.58; Sn58 5.64 7.46 21.05; Si74 3.70 7.46 19.41; Si75 7.55 7.46 19.40"}, {"state": "Sn in the fourth atomic layer (under a dimer row)", "formula": "SnSi₂₂₃H₃₂", "forms_relaxed_by_dft": 2, "bonded_neighbours_Å": {"Sn59": "Si76 2.48, Si75 2.51, Si43 2.52, Si39 2.52"}, "loewdin_charges_e": {"Sn59": 0.16, "mean of all atoms": 0.04}, "gap_eV": {"r²SCAN+rVV10": 0.68, "HSE06-D3(BJ)": 1.08}, "band_edges_from_the_vacuum_eV": {"r²SCAN+rVV10": {"highest_filled": -5.27, "lowest_empty": -4.59}, "HSE06-D3(BJ)": {"highest_filled": -5.46, "lowest_empty": -4.38}}, "dipole_e_Å": -0.3, "positions_Å": "Si39 9.33 5.43 22.33; Si43 9.33 9.47 22.32; Sn59 9.40 7.45 20.83; Si75 7.31 7.46 19.44; Si76 11.43 7.46 19.41"}, {"state": "Sn in the sixth atomic layer", "formula": "SnSi₂₂₃H₃₂", "forms_relaxed_by_dft": 2, "bonded_neighbours_Å": {"Sn87": "Si102 2.50, Si75 2.50, Si71 2.51, Si103 2.51"}, "loewdin_charges_e": {"Sn87": 0.17, "mean of all atoms": 0.04}, "gap_eV": {"r²SCAN+rVV10": 0.65, "HSE06-D3(BJ)": 1.06}, "band_edges_from_the_vacuum_eV": {"r²SCAN+rVV10": {"highest_filled": -5.24, "lowest_empty": -4.58}, "HSE06-D3(BJ)": {"highest_filled": -5.43, "lowest_empty": -4.37}}, "dipole_e_Å": -0.27, "positions_Å": "Si71 7.37 3.59 19.63; Si75 7.43 7.60 19.63; Sn87 7.42 5.59 18.13; Si102 5.46 5.59 16.58; Si103 9.45 5.59 16.66"}, {"state": "Sn in the ninth atomic layer", "formula": "SnSi₂₂₃H₃₂", "forms_relaxed_by_dft": 2, "bonded_neighbours_Å": {"Sn139": "Si122 2.50, Si151 2.50, Si155 2.50, Si123 2.50"}, "loewdin_charges_e": {"Sn139": 0.17, "mean of all atoms": 0.04}, "gap_eV": {"r²SCAN+rVV10": 0.65, "HSE06-D3(BJ)": 1.06}, "band_edges_from_the_vacuum_eV": {"r²SCAN+rVV10": {"highest_filled": -5.23, "lowest_empty": -4.58}, "HSE06-D3(BJ)": {"highest_filled": -5.43, "lowest_empty": -4.37}}, "dipole_e_Å": -0.27, "positions_Å": "Si122 5.45 7.46 15.43; Si123 9.46 7.46 15.48; Sn139 7.47 7.46 13.96; Si151 7.46 5.46 12.46; Si155 7.46 9.45 12.46"}]}, "run_times": ["r²SCAN+rVV10 relaxation in our DFT code, with the learned potential PET-MAD choosing the steps, 18 runs (256 atoms): 126 to 738 s each on 16 vCPUs (AMD EPYC, Intel Xeon).", "r²SCAN+rVV10 single point in our DFT code, with a search for lower electronic states, 18 runs (256 atoms): 373 to 3,086 s each on 16 vCPUs (AMD EPYC, Intel Xeon).", "rev-vdW-DF2 single point in our DFT code, with a search for lower electronic states, 8 runs (256 atoms): 170 to 528 s each on 16 vCPUs (AMD EPYC 9755, Intel Xeon, Intel Xeon 6975P-C).", "RPBE single point in our DFT code, with a search for lower electronic states, 8 runs (256 atoms): 130 to 503 s each on 16 vCPUs (AMD EPYC, AMD EPYC 9755, Intel Xeon).", "HSE06-D3(BJ) single point in our DFT code, with a search for lower electronic states, 8 runs (256 atoms): 33 to 45 s each on one H100."]}